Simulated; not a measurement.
{"formula": "Ti2VB2", "space_group": "Immm", "property": "Bader charges", "method": {"name": "r²SCAN, with Bader's analysis of the density", "program": "our DFT code", "known_error": "In our tests on over 100 crystals, our DFT code's and VASP's mean charges of an element differed by 0.01 e in the median, and by about 0.3 e at most, in perchlorates, where our DFT code's match a calculation with all the electrons."}, "notes": ["A Bader charge is not an oxidation state: in a salt it's usually smaller, and in an alloy it also counts how the atoms share the space.", "Our own script averages the atoms' charges, and gives any maximum of the density on a bond between two like atoms of a non-metal or metalloid to those atoms.", "Electrons between the atoms, as in an electride, count as an atom's unless the density has a maximum there.", "The remaining notes are on the crystal's structure and ground state.", "r²SCAN can give a metal moments that are too large, or that the real one lacks, and can choose the wrong order."], "values": {"mean_charges_e": {"Ti": 1.31, "V": 0.39, "B": -1.5}, "mean_basin_volumes_Å3": {"Ti": 9.9, "V": 12.2, "B": 12.1}}, "structure": {"cell": {"a": 3.185, "b": 4.83, "c": 7.319}, "sites": [["Ti", "4i", 0, 0, 0.2929], ["V", "2b", 0, 0.5, 0.5], ["B", "4g", 0, 0.3154, 0]], "relaxed_in": "r²SCAN", "starting_structure": "a calculated one from the Alexandria database"}, "ground_state": {"method": "r²SCAN", "program": "our DFT code", "energy_above_hull_meV_per_atom": 99, "magnetic_order": "antiferromagnetic"}, "run_times": {"this_property": ["Our DFT code, r²SCAN single point with Bader charges (10 atoms, 768 k-points, spin-polarised): 20 s on 16 vCPUs (Intel Xeon)."]}}